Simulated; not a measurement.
{"formula": "MnAu3Zn4", "space_group": "I4/mmm", "property": "electric field gradients and quadrupole couplings", "method": {"name": "r²SCAN", "program": "dft", "known_error": "These runs use the DFT code's usual PAW data, as the ground state did."}, "notes": ["The gradients are for atoms at rest. Vzz is the tensor's principal value of largest size. A coupling is the size of eQVzz/h, for the isotope's tabulated quadrupole moment Q (Stone, IAEA, INDC(NDS)-0833, 2021). A site's number counts its element's sites in the structure's order.", "Spin–orbit coupling is left out, which can move the gradients at and beside Au. In our tests it moved some heavy elements' by next to nothing, and Bi's in Bi₂Se₃ by over half.", "The gradients are those of the magnetic state, whose order, uneven filling of the orbitals or slight distortion can give a site a gradient or an asymmetry that the structure's symmetry forbids. Where it makes a site's atoms differ, the largest is given. An NQR line leaves out the hyperfine field of that order, which would split it.", "The remaining notes are on the crystal's structure and ground state.", "r²SCAN can give a metal moments that are too large, or that the real one lacks, and can choose the wrong order."], "caution": "Some of these results are doubtful; see the notes after them.", "values": {"sites": {"Mn": {"Vzz_1e21_V_per_m2": -3.08, "asymmetry": 0.0, "isotope": "55Mn", "quadrupole_coupling_size_MHz": 24.6, "highest_NQR_line_MHz": 7.37}, "Au1": {"Vzz_1e21_V_per_m2": 4.82, "asymmetry": 0.0, "Vzz_axis": "along c", "isotope": "197Au", "quadrupole_coupling_size_MHz": 63.8, "highest_NQR_line_MHz": 31.9}, "Au2": {"Vzz_1e21_V_per_m2": -4.94, "asymmetry": 0.0, "Vzz_axis": "along c (towards a neighbouring Mn)", "isotope": "197Au", "quadrupole_coupling_size_MHz": 65.4, "highest_NQR_line_MHz": 32.7}, "Zn": {"Vzz_1e21_V_per_m2": 0.5, "asymmetry": 0.3, "isotope": "67Zn", "quadrupole_coupling_size_MHz": 1.47, "highest_NQR_line_MHz": 0.434}}}, "structure": {"cell": {"a": 4.568, "c": 11.8}, "sites": [["Mn", "2a", 0, 0, 0], ["Au", "2b", 0, 0, 0.5], ["Au", "4e", 0, 0, 0.2374], ["Zn", "8g", 0, 0.5, 0.1241]], "relaxed_in": "r²SCAN", "starting_structure": "a calculated one from the Alexandria database"}, "ground_state": {"method": "r²SCAN", "program": "dft", "energy_above_hull_meV_per_atom": 28, "magnetic_order": "ferromagnetic"}, "notes_on_the_results": {"notes": ["By Löwdin's projections in the DFT code, Au1's d orbitals hold 9.76 electrons, and dxy + dx²−y² − (dxz + dyz)/2 − dz² is −0.01, with z along the axis of Vzz; Au2's d orbitals hold 9.77 electrons, and dxy + dx²−y² − (dxz + dyz)/2 − dz² is +0.02, with z along the axis of Vzz. These counts move charge from anions to cations, so they compare only between sites with like neighbours, and to about 0.03 electron. A positive imbalance makes Vzz more positive, but uneven p orbitals, which aren't counted, often outweigh it.", "The gradient at Au1 and Au2 is less sure than the known error says. Those of linear gold(I) were 11 to 38% too small, and those of square-planar gold(III) up to 1.9 mm/s off, most of all where the measured one is near zero.", "At Mn and Zn, a coarser mesh of k-points may change the gradient by up to a quarter, or by 0.04 × 10²¹ V/m² where it is small."]}, "run_times": {"this_property": ["r²SCAN single point with electric field gradients (8 atoms, 3,200 k-points, spin-polarised): 72 s on 16 vCPUs (Intel Xeon).", "r²SCAN single point with electric field gradients on a coarser k-mesh as a check (8 atoms, 1,600 k-points, spin-polarised): 2.6 min on 4 vCPUs (Intel Xeon).", "r²SCAN single point (8 atoms, 864 k-points, spin-polarised): 76 s on 4 vCPUs (AMD EPYC).", "Together these used 35 vCPU-minutes."]}}